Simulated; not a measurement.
{"formula": "La8SiTe4S3", "space_group": "R-3m", "property": "optical response and colour of a metal", "method": {"name": "r²SCAN+rVV10", "program": "dft", "known_error": "In our tests on 21 metals, its reflectance near 633 nm missed the measured one by 4 percentage points in the median, but by 19 to 28 in copper, TiN and AuAl₂, and in an earlier test by 38 in VN."}, "notes": ["The spectrum is that of independent particles, without local fields or spin–orbit coupling. The free electrons' damping isn't calculated, but taken as 0.1 eV. The transitions between bands are smeared by 0.1 eV, and their lifetimes, which would smooth peaks and dips, are left out.", "A reflectance is a flat surface's at normal incidence, and the colour is that of its mirror reflection in daylight. They and ε are means over polarisations. The film is free-standing and has that mean ε, and the sunlight is AM1.5G. The sphere is far smaller than the wavelength, and a value for a range is a mean over photon energy. The dip is the lowest clear local minimum from 390 to 750 nm, and its place is only rough.", "r²SCAN+rVV10 misplaces the f levels of La, so the transitions from or to them are unreliable.", "The lowest plasmon is taken as the first energy at which ε₁ rises through zero with an ε₂ under 2, or under 5 if that zero is sharp. The strongest peak of energy loss can lie far higher. Over 8 eV ε₁ often grazes zero, so the plasmon can be many eV wide, and another zero could have counted. Its energy hasn't been tested against measurement."], "structure": {"cell": {"a": 8.665, "c": 22.175}, "sites": [["La", "6c", 0, 0, 0.2622], ["La", "18h", 0.1666, 0.8334, 0.5946], ["Si", "3a", 0, 0, 0], ["Te", "3b", 0, 0, 0.5], ["Te", "9d", 0.5, 0, 0.5], ["S", "9e", 0.5, 0, 0]], "relaxed_in": "r²SCAN+rVV10", "starting_structure": "a calculated one from the Alexandria database"}, "values": {"unscreened_plasma_energy_of_free_electrons_eV": 2.73, "least_unscreened_plasma_energy_over_polarisations_eV": 1.98, "polarisation_of_plasmon_and_onset": "across c", "lowest_plasmon_eV": 13.49, "interband_onset_eV": null, "reflectance_percent": {"450 nm": 26, "550 nm": 22, "633 nm": 20, "650 nm": 21}, "permittivity_at_633_nm": {"ε1": 2.2, "ε2": 3.9}, "dip_in_reflectance": {"wavelength_nm": 620, "reflectance_percent": 20}, "interband_ε2": {"0.5 eV": 54, "0.75 eV": 18, "1 eV": 20, "1.25 eV": 8.5, "1.5 eV": 5.4, "2 eV": 3.8, "3 eV": 6.3, "5 eV": 8.1}, "colour_CIELAB": {"L*": 54, "a*": 1, "b*": -7, "C*": 7}, "sunlight_absorbed_by_an_opaque_piece_percent": 59, "daylight_through_a_10_nm_film_percent": 64, "width_of_hyperbolic_range_eV": 0.25, "absorption_of_a_small_sphere_in_water_um2_per_um3": {"400 to 700 nm": 16, "700 to 1350 nm": 17}, "mean_interband_ε2_from_800_to_2500_nm": 17}, "ground_state": {"method": "r²SCAN+rVV10", "program": "dft", "energy_above_hull_meV_per_atom": 13, "magnetic_order": "none"}, "notes_on_the_results": {"notes": ["The free electrons' plasma energy is 2.73 eV (3.0 across c and 2.0 along c). The plasmon is given for light polarised across c, where the crystal conducts best. That polarisation's ε₁ first rises through zero at 1.65 eV, but with an ε₂ of 4.3 that is too damped to count as a plasmon. With such a loss a zero counts only if its width is under a fifth of its energy, and this one's width is 1.39 eV. The lowest zero that is sharp, or has little loss, is the plasmon at 13.49 eV.", "Up to 8 eV, the mean ε₂ of the transitions between bands has a local peak of 8.5 at 5.5 eV. For light polarised across c, the ε₂ of the transitions between bands is already over 1 at 0.3 eV, the lowest energy that is looked at, so no onset is given. A clear window, in which it stays under 1 just above the plasmon, is looked for only where the plasmon lies under 5 eV.", "At 633 nm, depending on the polarisation, it reflects 18% across c and 24% along c, a contrast of 5 points by the unrounded values.", "Between 0.5 and 5 eV, a small sphere of it in water absorbs with its most prominent peak at 1.43 eV, where its cross-section for each volume is 33 μm² per μm³ and ε is −3.2 + 3.7i for the polarisation that absorbs most. The sphere's plasmon needs ε₁ near −3.5 and a small ε₂.", "From 0.60 eV to 0.85 eV the crystal is hyperbolic: ε₁ is negative for one polarisation and positive for another, and in both larger in size than ε₂. The loss matters least at 0.77 eV, where ε is −31 + 21i across c and 23 + 16i along c. Its lower end is set by the negative ε₁, and just beyond it ε is −50 + 52i across c. Its upper end is set by the positive ε₁, and just beyond it ε is 26 + 27i along c."]}, "run_times": {"this_property": ["r²SCAN+rVV10 single point with independent-particle optics (16 atoms, 5×5×5 k-mesh, 314 bands, k·p interpolation between the k-points): 73 s on 16 vCPUs (AMD EPYC)."]}}